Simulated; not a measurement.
{"formula": "CaSc2In9", "space_group": "P4/mmm", "property": "Bader charges", "method": {"name": "r²SCAN, with Bader's analysis of the density", "program": "our DFT code", "known_error": "In our tests on over 100 crystals, our DFT code's and VASP's mean charges of an element differed by 0.01 e in the median, and by about 0.3 e at most, in perchlorates, where our DFT code's match a calculation with all the electrons."}, "notes": ["Sites are numbered by element in the order of the structure's list, and are given only where an element's atoms differ by 0.05 e or more.", "A Bader charge is not an oxidation state: in a salt it's usually smaller, and in an alloy it also counts how the atoms share the space.", "Our own script averages the atoms' charges, and gives any maximum of the density on a bond between two like atoms of a non-metal or metalloid to those atoms.", "Electrons between the atoms, as in an electride, count as an atom's unless the density has a maximum there."], "structure": {"cell": {"a": 4.548, "c": 13.688}, "sites": [["Ca", "1a", 0, 0, 0], ["Sc", "2g", 0, 0, 0.3406], ["In", "1c", 0.5, 0.5, 0], ["In", "2e", 0, 0.5, 0.5], ["In", "2h", 0.5, 0.5, 0.3359], ["In", "4i", 0, 0.5, 0.1747]], "relaxed_in": "r²SCAN", "starting_structure": "a calculated one from the Alexandria database"}, "values": {"mean_charges_e": {"Ca": 1.27, "Sc": 1.38, "In": -0.45}, "charges_of_unlike_sites_e": {"In1": -0.43, "In2": -0.5, "In3": -0.45, "In4": -0.43}, "mean_basin_volumes_Å3": {"Ca": 14.2, "Sc": 13.5, "In": 26.9}}, "ground_state": {"method": "r²SCAN", "program": "our DFT code", "energy_above_hull_meV_per_atom": 19, "magnetic_order": "none"}, "run_times": {"this_property": ["Our DFT code, r²SCAN single point with Bader charges (12 atoms, 324 k-points): 29 s on 4 vCPUs (AMD EPYC)."]}}